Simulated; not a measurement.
{"fragment": "Mo(PF3)6", "formula": "MoP6F18", "covered_by": "H*, 8 in the cell, or 4.6 a nm²", "face": "Mo(110)", "about": "Part of a network of reactions for the thermal atomic layer deposition of Mo on itself. The slab was cut from the crystal at rev-vdW-DF2's lattice (a = 3.149 Å), and is 6.7 Å thick, with its lowest 50% of atoms held. In rev-vdW-DF2's tests of this slab with Cl, CO and an adatom, a finer k-mesh than the energies' moved an energy of adsorption by up to 0.03 eV (1.5%), a wider cell (where the site was the same) by 0.02 eV (0.8%), and more held layers by 0.02 eV (0.9%), where the percentages are of those energies' mean size. ", "method": "Plane-wave PAW DFT in our DFT code. rev-vdW-DF2 made the structures and vibrations, from starts that learned potentials proposed, and r²SCAN+rVV10, optB88-vdW and RPBE are single points on those structures. optB88-vdW is close kin to rev-vdW-DF2, so their agreement shows little. RPBE has no dispersion, so it binds large fragments too weakly, to the slab and to each other. A star marks what is adsorbed. Energies are electronic, with no zero-point energy unless they say so. PET-MAD ran with D3 dispersion. The slab is Mo100, with its lowest 50 atoms held, in a cell of 1.75 nm² by 30 Å, with a dipole correction. Its k-mesh is 2×2 shifted for structures and 3×3 for energies, which are extrapolated from a Gaussian smearing of 0.2 eV. Each energy had a search for lower electronic states. rev-vdW-DF2's also tested for a magnet, and the other methods have spin only where it found one. In a bond or a structure the slab's atoms are marked (s) and the layer's (l), and z is from the slab's highest atom under the layer alone. Atoms count as bonded within 1.22 times the sum of their covalent radii plus 0.1 Å, and hollows of different stacking aren't told apart. Wavenumbers are with the slab held still, so by the reduced mass the stretch of a bond to one of its atoms is too low, by up to about half where that atom is much the lighter. The layer is held still too, so the stretch of a heavy atom's bond to one of its light atoms can be several times too low. The layer's copies are spectators, and whatever the equation names is added to them. Every structure has that same count, which stay whole on the slab but are arranged anew, and its energy is taken against the layer alone, as its own search arranged it, which needn't be the lowest way. What is added can squeeze the spectators into the rest of a small cell, which can cost more than on a wide face at this coverage. Only a metal atom that is added, bare or in a complex, may bond to spectators, and not if one of its ligands is their like. Any other bond to one counts as another species, and so as another step. Whether such a layer would form, or last at a process's temperature, isn't tested here.", "the_layer_alone_in_rev-vdW-DF2": {"copies_by_their_bonds": {"H to 3 Mo": 8}}, "known_errors": ["Against 9 binding energies of H, O and small molecules on Ru, Rh and Ir, derived from measurements, the mean absolute error was 0.33 eV (29% of the mean size) in rev-vdW-DF2, 0.49 (43%) in r²SCAN+rVV10, 0.33 (29%) in optB88-vdW and 0.29 (25%) in RPBE. In rev-vdW-DF2, all of them were too strong. RPBE's error is mostly that of NH₃ and two alkanes, which it binds too weakly or not at all. In rev-vdW-DF2, 7 differences between them of over 0.2 eV (0.61 on average) were 25% off, and 100% had the right sign. So rev-vdW-DF2 missed our pass mark (0.2 eV and 25%, with differences under 50% off and 85% right in sign). Trends between faces are barely tested. No measured case had a halogen, a precursor or a large ligand, or was on Mo or a compound.", "In all 26 whole reactions that were checked against tabulated enthalpies (of metal halides, carbonyls and RuO₄), all four methods put the way from the gaseous precursor to the film too far uphill, by a mean 1.6 to 1.9 eV a molecule (47% to 57% of the mean size). Their spread doesn't show this error, and how it's shared among the steps is unknown.", "That check is of clean faces. Among spectators only two values were checked, water's binding among O on Ru and CO's barrier to burning among O on Rh (with 0.44 of a layer, against the measured 0.5), and the mean absolute error was 0.18 eV (20% of the mean size) in rev-vdW-DF2, 0.33 (37%) in r²SCAN+rVV10, 0.18 (21%) in optB88-vdW and 0.27 (30%) in RPBE. These are too few for a pass.", "A lower arrangement may exist. A fragment that is no step's reactant has seldom had such a start.", "Of 161 random states and tops on covered faces, a search twice as long from another seed found one lower by over 0.1 eV for 29 (18%), by 1.12 eV at most, and only a higher one for 25. It found one for 1 of the 2 that had none.", "In 14 random cases with no spin in the narrower cells, VASP's r²SCAN+rVV10 gave the saddles' heights over their two ends within 0.008 eV of this program's on average (1.0% of their mean size), and 0.04 eV at worst."], "search": "The learned potential PET-MAD relaxed 56 starts, and then 32 changes to the lowest. The starts brought the free molecule down onto the layer or into a hole in it, or took its poses from the clean face, so a lower form may lie behind a barrier. Another learned potential relaxed the lowest again. DFT relaxed 6 of the proposed structures. The given state is from one that was taken from the path of a step.", "reaction": "Mo(PF3)6(g) → Mo(PF3)6*", "its_energy_eV": {"covered": {"rev-vdW-DF2": -0.66, "r²SCAN+rVV10": -1.02, "optB88-vdW": -0.91, "RPBE": 0.68, "range": "1.70 eV, 208% of their mean size (0.36 eV without RPBE)", "signs": "differ, but only by RPBE's"}, "clean": {"rev-vdW-DF2": -0.44, "r²SCAN+rVV10": -0.66, "optB88-vdW": -0.65, "RPBE": 0.37}}, "rise_from_the_clean_face_eV": {"rev-vdW-DF2": -0.22, "r²SCAN+rVV10": -0.36, "optB88-vdW": -0.26, "RPBE": 0.3, "range": "0.66 eV, 232% of their mean size (0.14 eV without RPBE)", "signs": "differ, but only by RPBE's"}, "in_rev-vdW-DF2": {"bonded": "P to 2 Mo", "bonded_on_the_clean_face": "no bond to the slab", "bonds_to_the_slab_Å": {"P15–Mo(s)": [2.3, 2.93]}, "own_bonds_Å": {"Mo1–P3": 2.38, "F2–P3": 1.57, "P3–F4": 1.58, "P3–F5": 1.58, "Mo1–P7": 2.34, "F6–P7": 1.63, "P7–F8": 1.58, "P7–F9": 1.59, "Mo1–P11": 2.26, "F10–P11": 1.59, "P11–F12": 1.58, "P11–F13": 1.59, "Mo1–F14": 2.4, "F14–P15": 1.68, "P15–F16": 1.59, "P15–F17": 1.64, "Mo1–P19": 2.36, "F18–P19": 1.59, "P19–F20": 1.59, "P19–F21": 1.58, "Mo1–P23": 2.37, "F22–P23": 1.58, "P23–F24": 1.57, "P23–F25": 1.58}, "bader_charge_e": -0.68, "bader_charges_e": {"Mo1": 0.71, "F2": -0.79, "P3": 2.27, "F4": -0.79, "F5": -0.79, "F6": -0.83, "P7": 2.15, "F8": -0.79, "F9": -0.81, "F10": -0.79, "P11": 2.19, "F12": -0.79, "F13": -0.8, "F14": -0.81, "P15": 1.86, "F16": -0.79, "F17": -0.81, "F18": -0.81, "P19": 2.23, "F20": -0.81, "F21": -0.79, "F22": -0.79, "P23": 2.26, "F24": -0.79, "F25": -0.79}, "work_function_eV": {"the_layer_alone": 4.85, "with_it": 5.38}, "wavenumbers_cm-1": "7 10 18 23 25 30 32 33 40 49 50 56 58 66 71 71 78 80 84 89 98 164 166 169 176 187 194 195 198 200 202 212 216 222 225 233 308 310 318 325 334 335 342 348 355 358 364 369 392 392 402 461 463 472 479 487 510 557 667 671 765 779 785 787 796 797 804 810 819 821 829 839 848 853 899", "to_the_nearest_spectators_Å": ["P15–H(l) 2.76", "F9–H(l) 3.00", "P19–H(l) 3.32"], "structure_Å": "Mo1 0.00 0.00 5.03; F2 1.07 -2.74 6.85; P3 -0.21 -2.01 6.28; F4 -0.88 -3.25 5.57; F5 -1.06 -2.01 7.61; F6 -0.75 2.43 2.63; P7 0.16 2.06 3.94; F8 -0.24 3.37 4.74; F9 1.53 2.60 3.36; F10 1.42 0.18 8.06; P11 1.00 1.02 6.78; F12 0.29 2.20 7.56; F13 2.40 1.74 6.58; F14 -0.92 -1.31 3.24; P15 -2.20 -1.51 2.18; F16 -3.08 -2.29 3.25; F17 -2.79 -0.04 2.56; F18 3.10 0.16 3.45; P19 2.11 -0.75 4.31; F20 2.19 -2.05 3.39; F21 3.17 -1.21 5.39; F22 -3.37 -0.33 5.51; P23 -2.15 0.62 5.82; F24 -2.37 0.76 7.37; F25 -2.82 1.98 5.38; Mo(s) -1.62 -2.25 0.08; Mo(s) -2.54 0.34 -0.07; H(l) -0.31 -3.20 1.08; H(l) 3.33 1.97 1.05; H(l) 1.49 -0.58 1.05"}, "notes": ["Mo(PF3)6* is bound differently on the clean face (no bond to the slab), so the two faces' values are of unlike states."], "notes_on_the_results": {"doubts": ["Mo(PF3)6* has a ligand that touches its Mo only by another atom than the usual P, which is 3.90 Å away."]}, "run_times": ["a search for a fragment's layers with the learned potential PET-MAD (142 atoms): 2,122 s on 16 vCPUs (AMD EPYC).", "anneals by molecular dynamics, and relaxations with a learned potential, and not DFT (108 atoms): 107 s on one shared H100.", "relaxations with a learned potential, and not DFT, 2 runs (108 to 133 atoms): 1 to 2 s each on one shared H100.", "rev-vdW-DF2 relaxation of a slab in our DFT code, 10 runs (108 to 133 atoms): 71 to 1,003 s each on 16 vCPUs (AMD EPYC, Intel Xeon).", "rev-vdW-DF2 single point on a slab in our DFT code, with a search for lower electronic states, 2 runs (108 atoms): 53 to 314 s each on 16 vCPUs (AMD EPYC).", "a search for a fragment's poses with the learned potential PET-MAD (125 atoms): 867 s on 16 vCPUs (AMD EPYC).", "a search for a fragment's poses among spectators with the learned potential PET-MAD (133 atoms): 330 s on 16 vCPUs (AMD EPYC).", "a run of our DFT code that needed more memory, 2 runs (108 to 133 atoms): 192 to 702 s each on 16 vCPUs (AMD EPYC, Intel Xeon).", "rev-vdW-DF2 single point on a slab in our DFT code, with a search for lower electronic states, 2 runs (108 to 133 atoms): 275 to 344 s each on 32 vCPUs (AMD EPYC).", "r²SCAN+rVV10 single point on a slab in our DFT code, with a search for lower electronic states, 2 runs (108 to 133 atoms): 261 to 423 s each on 16 vCPUs (AMD EPYC).", "optB88-vdW single point on a slab in our DFT code, with a search for lower electronic states, 2 runs (108 to 133 atoms): 112 to 168 s each on 16 vCPUs (AMD EPYC).", "RPBE single point on a slab in our DFT code, with a search for lower electronic states, 2 runs (108 to 133 atoms): 68 to 139 s each on 16 vCPUs (AMD EPYC).", "rev-vdW-DF2 force constants of an adsorbate by finite differences in our DFT code, 5 runs (133 atoms): 1,415 to 4,128 s each on 16 vCPUs (AMD EPYC, Intel Xeon)."]}